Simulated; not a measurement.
{"formula": "TaFeAs", "space_group": "Pnma", "property": "electron–phonon coupling and superconductivity", "method": {"name": "An attempt at harmonic phonons and their coupling to the electrons by linear response in r²SCAN, without spin–orbit coupling, and then at the isotropic Eliashberg equations, with an assumed μ* of 0.13, the conventional value (arXiv:cond-mat/9604124), which we take at the phonons' root mean square energy", "program": "dft", "known_error": "In our tests on 39 superconductors it gave 0.3 to 5.5 times the measured transition temperature, and typically 1.3 times, on 20 its λ was typically 1.5 times the value inferred from experiment, and a few metals that hardly superconduct, or don't, got transitions of up to 12 K."}, "notes": ["Spin–orbit coupling is left out, which may matter with Ta.", "The remaining notes are on the crystal's structure and ground state.", "A real form can lie above another if it is made at high pressure or temperature. DFT can also misrank two forms, as r²SCAN puts rutile above anatase, and hcp Co above bcc.", "r²SCAN puts the magnetic metals Cr, Fe and Co too low in energy beside many of their compounds, so one that has been made can seem unstable, most of all where that element is among its competing phases.", "r²SCAN can give a metal moments that are too large, or that the real one lacks, and can choose the wrong order."], "caution": "Some of these results are doubtful; see the notes after them.", "values": {"electron_phonon_coupling_lambda": null, "superconducting_temperature_K": null}, "structure": {"cell": {"a": 6.289, "b": 3.715, "c": 7.152}, "sites": [["Ta", "4c", 0.0214, 0.25, 0.1772], ["Fe", "4c", 0.1464, 0.25, 0.565], ["As", "4c", 0.2746, 0.25, 0.8789]], "relaxed_in": "r²SCAN", "starting_structure": "a calculated one from the Materials Project"}, "ground_state": {"method": "r²SCAN", "program": "dft", "energy_above_hull_meV_per_atom": 160, "magnetic_order": "antiferromagnetic"}, "notes_on_the_results": {"notes": ["No value is given. The ground state has moments, which a run in PBEsol didn't keep, and this calculation is of the crystal without them.", "The run's numbers follow all the same. They may be far off.", "The DFT code relaxed the crystal again in r²SCAN, where its volume is 1.9% smaller. Linear response gave its harmonic phonons and their coupling to the electrons, on a mesh that stands for a supercell 11 Å wide. The electrons' smearing of 0.4 eV, with which the phonons were calculated, can hide a weak charge-density wave. For the sums over the Fermi surface, the phonons and their coupling were interpolated onto a much denser mesh.", "Coupling: λ = 0.17, with 0.26 states per eV per atom at r²SCAN's Fermi level. The density of states is averaged over much less than 0.1 eV, and a mean over that range differs from it. The phonons that couple have a logarithmic mean of 19.5 meV and a root mean square of 23.9 meV, so λ⟨ω²⟩ = 96 meV². That product goes inversely as the mass of the atoms that move, so it weighs light atoms most, and compares the strength of scattering only between crystals of like masses. The highest phonon is 41.1 meV.", "Phonons under 20.7 meV give half of λ. By wavevector, the 23% of the zone that couples most strongly gives half. The three lowest of the 36 branches give 12%. By the atoms that move, Ta gives 0.07, Fe gives 0.05 and As gives 0.05.", "Transition: the isotropic Eliashberg equations give none down to 0.1 K with an assumed repulsion of μ* = 0.13, or even 0.10.", "The coupling makes the electrons 1 + λ = 1.17 times as heavy, and with that their heat capacity over the temperature is γ = 2.18 mJ/(mol K²) per formula unit. The bands alone give a plasma energy of E = 1.8 eV and a Fermi speed of v = 0.25 × 10⁶ m/s, in the mean over directions. With no isotropic transition, no gap, penetration depth or coherence length is given.", "With an eighth of the points on the mesh for the Fermi surface, λ comes out within 1%. The full mesh's density of states is within 3% of the converged one. The phonons' own mesh wasn't refined. At q = (0, 0, 0.5), q = (0, 0.5, 0), q = (0, 0.5, 0.5), q = (0.5, 0, 0.5), q = (0.5, 0.5, 0) and q = (0.5, 0.5, 0.5) in the reciprocal axes of the cell that is given, where a distortion would double the primitive cell, the phonons are merely interpolated, so an instability there could be missed.", "The remaining notes are on the crystal's structure and ground state.", "Another structure of this formula, one from Alexandria in space group F-43m, lies 107 meV per atom below the crystal.", "In its magnetic order, a distortion shifts atoms by up to 0.01 Å, which is averaged out in the structure that is given."]}, "run_times": {"this_property": ["r²SCAN single point, 2 runs (12 atoms): 12 s (48 k-points) and 82 s (540 k-points) on 4 vCPUs (Intel Xeon).", "r²SCAN relaxation (12 atoms, 224 k-points, 7 steps): 7 s on 16 vCPUs (AMD EPYC).", "r²SCAN DFPT electron–phonon coupling with its ground state, Boltzmann resistivity and Eliashberg equations (12 atoms, 324 k-points, 12-point q-mesh, 6,144-point fine k- and q-mesh): 67 min on 60 vCPUs (Intel Xeon).", "Together these used 67 vCPU-hours."]}}